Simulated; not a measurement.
{"formula": "Ba2MnIrO6", "space_group": "Fm-3m", "property": "band gap and magnetic moments under pressure", "method": {"name": "r²SCAN+U (U = 1.7 eV on Mn), from cells of slightly less and more volume with the shape and atoms relaxed, at 0 K", "program": "dft", "known_error": "In our tests of r²SCAN on nine mostly stiff crystals without moments, the gap's dE/d ln V was on average 1.0 eV from the measured one and its dE/dP 7 meV per GPa, though a soft crystal's error per GPa can be many times that, and those tests say nothing of a magnet's slopes."}, "notes": ["The remaining notes are on the crystal's structure and ground state.", "With spin–orbit coupling a gap in r²SCAN+U is usually too narrow, so it needn't be nearer the real one than the gap without.", "The magnetic orders were compared without spin–orbit coupling, which is strong on Ir, and can change which is lowest.", "r²SCAN+U can choose the wrong magnetic order, or give one to a crystal that really has none."], "caution": "The crystal's structure or ground state is in some doubt; see the notes after the results.", "structure": {"cell": {"a": 8.161}, "sites": [["Ba", "8c", 0.25, 0.25, 0.25], ["Mn", "4a", 0, 0, 0], ["Ir", "4b", 0.5, 0.5, 0.5], ["O", "24e", 0.2622, 0, 0]], "relaxed_in": "r²SCAN+U (U = 1.7 eV on Mn)", "starting_structure": "a calculated one from the Alexandria database"}, "values": {"gap_slope_with_pressure_meV_per_GPa": -43.6, "gap_slope_with_log_volume_eV": 5.75, "least_direct_gap_slope_with_log_volume_eV": 6.57, "log_moment_slope_with_log_volume": 0.39, "hydrostatic_bulk_modulus_GPa": 132}, "ground_state": {"method": "r²SCAN+U", "program": "dft", "energy_above_hull_meV_per_atom": 21, "band_gap_eV": 0.14, "band_gap_with_spin_orbit_eV": 0.0, "magnetic_order": "ferrimagnetic"}, "notes_on_the_results": {"notes": ["With 1% less and more volume (steps of 0.01 in ln V), and the shape and atoms relaxed, in the same magnetic order, the pressure changes by +1.35 and −1.29 GPa, which is a bulk modulus of 132 GPa.", "The r²SCAN+U gap changes by −57 meV when squeezed and by +57 meV when stretched, so dE/d ln V is 5.75 eV and dE/dP is −43.6 meV per GPa.", "The least direct gap changes by −66 meV when squeezed and by +66 meV when stretched, so its dE/d ln V is 6.57 eV and its dE/dP is −49.9 meV per GPa.", "The integral of the spin density's size, which is 0.74 μB per atom, changes by −0.40% when squeezed and by +0.38% when stretched, so d ln m/d ln V is 0.39. The net moment doesn't change.", "Spin–orbit coupling closes the gap in r²SCAN+U, so these values, which leave it out, may be far off.", "The remaining notes are on the crystal's structure and ground state.", "The crystal has moments on Ir, which has no U, and in our tests on such compounds so narrow a gap in r²SCAN+U was typically a seventh of HSE06's."]}, "run_times": {"this_property": ["r²SCAN+U relaxation in a fixed cell, 3 runs (10 atoms, 7×7×7 k-mesh, spin-polarised): from 11 s (1 step) to 12 s (3 steps) on 16 vCPUs (AMD EPYC), summing to 34 s.", "r²SCAN+U single point with band energies, 3 runs (10 atoms, 7×7×7 k-mesh, spin-polarised): from 21 s (bands at 48 k-points) to 28 s (bands at 50 k-points) on 4 vCPUs (AMD EPYC), summing to 72 s.", "Together these used 14 vCPU-minutes."]}}